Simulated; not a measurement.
{"formula": "LaGaAl2", "space_group": "Ama2", "property": "Bader charges", "method": {"name": "r²SCAN, with Bader's analysis of the density", "program": "our DFT code", "known_error": "In our tests on over 100 crystals, our DFT code's and VASP's mean charges of an element differed by 0.01 e in the median, and by about 0.3 e at most, in perchlorates, where our DFT code's match a calculation with all the electrons."}, "notes": ["Sites are numbered by element in the order of the structure's list, and are given only where an element's atoms differ by 0.05 e or more.", "A Bader charge is not an oxidation state: in a salt it's usually smaller, and in an alloy it also counts how the atoms share the space.", "Our own script averages the atoms' charges, and gives any maximum of the density on a bond between two like atoms of a non-metal or metalloid to those atoms.", "Electrons between the atoms, as in an electride, count as an atom's unless the density has a maximum there."], "structure": {"cell": {"a": 4.545, "b": 11.585, "c": 6.727}, "sites": [["La", "4b", 0.25, 0.1653, 0], ["Ga", "4b", 0.25, 0.4284, 0.2063], ["Al", "4b", 0.25, 0.1335, 0.5029], ["Al", "4b", 0.25, 0.4305, 0.7981]], "relaxed_in": "r²SCAN", "starting_structure": "a calculated one from the Open Quantum Materials Database"}, "values": {"mean_charges_e": {"La": 1.3, "Ga": -0.91, "Al": -0.2}, "charges_of_unlike_sites_e": {"Al1": -0.09, "Al2": -0.31}, "mean_basin_volumes_Å3": {"La": 24.0, "Ga": 23.5, "Al": 20.6}}, "ground_state": {"method": "r²SCAN", "program": "our DFT code", "energy_above_hull_meV_per_atom": 33, "magnetic_order": "none"}, "run_times": {"this_property": ["Our DFT code, r²SCAN single point with Bader charges (8 atoms, 480 k-points): 43 s on 4 vCPUs (Intel Xeon)."]}}